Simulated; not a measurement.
{"formula": "Y2Nb4Al3C3", "space_group": "C2/c", "property": "orbital make-up of the electronic states", "method": {"name": "r²SCAN, with Löwdin's projections of the states", "program": "our DFT code", "known_error": "In our tests on 61 crystals, our DFT code and VASP agreed within 0.05 eV on a centre and 1 point on a share nine times in ten, but another choice of orbitals often changes a share by 10 to 60% of itself, and typically moves a centre by 0.1 eV, or by 0.3 for an early metal's d and 0.7 for a metal's p."}, "notes": ["Our DFT code projects the states on free atoms' orbitals, made orthogonal by Löwdin's method, and our own script averages over energy, so counts and shares are approximate.", "A shell's centre is the mean energy of the middle 80% of its filled states, over all its element's atoms, and its marks are the means around their 10% and 90% points. Its count includes its share of the bonds, so a formally empty shell has one too.", "Energies are from the Fermi level, and states are counted down to −17 eV. A shell may have gaps between its marks, so its centre is a mean and needn't be a level. Weight in a distant band can pull a mark far out, and the centre too.", "Densities of states are of both spins, and are converged to about 5%, except beside narrow peaks and in dips. Those at the Fermi level are averaged over about 0.1 eV, so beside a steep edge they take in its tail.", "The rest of the states lies in shells that aren't named, such as most elements' outer s, or in no orbital, as between the atoms. Most metals' empty p shells aren't projected on, so their neighbours' counts and shares take in part of that weight.", "The d shell of Y is wide enough to take in part of the neighbours' states, so its weight in the filled states and at the Fermi level can be too high."], "caution": "The crystal's structure or ground state is in some doubt; see the notes after the results.", "values": {"filled_shells": {"Y 4d": {"electrons_per_atom": 2.0, "centre_eV": -2.58, "lower_mark_eV": null, "upper_mark_eV": -0.4}, "Nb 4d": {"electrons_per_atom": 4.1, "centre_eV": -2.94, "lower_mark_eV": null, "upper_mark_eV": -0.6}, "Al 3p": {"electrons_per_atom": 2.3, "centre_eV": -2.81, "lower_mark_eV": -6.4, "upper_mark_eV": -1.0}, "C 2p": {"electrons_per_atom": 3.1, "centre_eV": -3.83, "lower_mark_eV": -5.0, "upper_mark_eV": -2.3}}, "states_at_the_fermi_level_per_eV_per_atom": 0.48, "mean_states_per_eV_per_atom_in_ranges_from_the_fermi_level": {"−1.5 to 0 eV": 0.46, "−0.3 to 0 eV": 0.44, "0 to 0.3 eV": 0.51, "0 to 1.5 eV": 0.48}, "shares_at_the_fermi_level_percent": {"Nb 4d": 57, "Y 4d": 22, "Al 3p": 9, "C 2p": 5, "the rest": 8}, "states_at_the_fermi_level_per_eV_per_atom_of_its_element": {"Y 4d": 0.64, "Nb 4d": 0.82, "Al 3p": 0.17, "C 2p": 0.092}}, "structure": {"cell": {"a": 9.773, "b": 5.631, "c": 14.52, "beta": 103.37}, "sites": [["Y", "8f", 0.041, 0.0803, 0.8857], ["Nb", "8f", 0.1106, 0.4051, 0.079], ["Nb", "8f", 0.2289, 0.4217, 0.421], ["Al", "4e", 0, 0.4239, 0.25], ["Al", "8f", 0.247, 0.1604, 0.2518], ["C", "4c", 0.25, 0.25, 0], ["C", "8f", 0.0869, 0.2613, 0.4999]], "relaxed_in": "r²SCAN", "starting_structure": "a calculated one from the Open Quantum Materials Database"}, "ground_state": {"method": "r²SCAN", "program": "our DFT code", "energy_above_hull_meV_per_atom": 0, "magnetic_order": "ferromagnetic", "kind_of_order_is_decided_in_this_method": false}, "notes_on_the_results": {"notes": ["Part of Y 4d lies far down, among the s bands, which pull its lower mark down to −7.7 eV, so that isn't given as a value.", "Part of Nb 4d lies far down, among the s bands, which pull its lower mark down to −7.1 eV, so that isn't given as a value.", "Within 1.5 eV of the Fermi level the density of states, per eV and atom and averaged over about 0.1 eV, is highest (0.70) at −1.40 eV. It stays above half of that from −2.43 to −0.48 eV, which reaches beyond those 1.5 eV. Within 1.5 eV of the Fermi level it is lowest (0.32) at −0.40 eV.", "The remaining notes are on the crystal's structure and ground state.", "The magnetic order is undecided, since the lowest states are too close to rank with confidence. DFT often gives a metal weak moments that the real one lacks, so this one's may not be real."]}, "run_times": {"this_property": ["Our DFT code, r²SCAN single point with density of states (24 atoms, 8×8×8 k-mesh, 14×14×14 k-mesh for the density of states, spin-polarised): 8.9 min on 16 vCPUs (AMD EPYC)."]}}